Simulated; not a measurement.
{"formula": "SrIrGe3", "space_group": "I4mm", "property": "surface energy and work function", "of": {"face": "(1 0 0)", "termination": "SrIrGe3, with SrIrGe3 at 2.24 Å beneath it as cut"}, "method": {"name": "r²SCAN on a slab", "program": "dft", "known_error": "In our r²SCAN tests, work functions were 0.2 eV too low on average and up to 0.7 (37 faces of 16 crystals), and five elements' mean surface energies within 21% of measurement; compounds' are untested."}, "notes": ["The surface stress is rough: in our test on one face of a metal, it went from 0.8 to 1.9 N/m with the mesh and the thickness.", "The cut breaks 17.7 Sr–Ge (3.29 to 3.40 Å), 8.8 Sr–Ir (3.51 Å), 4.4 Ge–Ge (2.75 Å) and 4.4 Ir–Ge (2.47 Å) bonds per nm², for the two new faces together.", "The slab is bare and stoichiometric. A learned potential (PET-OMat) chose its cut and starting positions, from which r²SCAN relaxed it. A reconstruction may have been missed, and no other thickness was tried.", "The values leave out spin–orbit coupling."], "values": {"surface_energy_J_per_m2": 0.94, "work_function_eV": 3.9, "tensile_surface_stress_averaged_over_directions_N_per_m": 1.3, "outer_atoms_move_out_from_slab_middle_A": {"Ge": {"least": -0.09, "greatest": 0.07}, "Sr": -0.08, "Ir": -0.18}}, "structure": {"cell": {"a": 4.48, "c": 10.097}, "sites": [["Sr", "2a", 0, 0, 0], ["Ir", "2a", 0, 0, 0.3499], ["Ge", "2a", 0, 0, 0.5879], ["Ge", "4b", 0, 0.5, 0.2462]], "relaxed_in": "r²SCAN", "starting_structure": "a calculated one from the Materials Project", "slab": {"atoms": 30, "thickness_A": 13.4, "surface_cell": {"a": 4.48, "b": 10.1, "gamma": 90.0}}}, "ground_state": {"method": "r²SCAN", "program": "dft", "energy_above_hull_meV_per_atom": 0, "magnetic_order": "none"}, "run_times": {"this_property": ["The learned potential PET-OMat, first guess at the structure, which DFT may not use (5 atoms): 13 s on 4 vCPUs (AMD EPYC).", "The learned potential PET-OMat, screening and relaxations of candidate slabs, 3 runs (at most 112 atoms): from 27 s (1 face) to 2.3 min (12 faces) on 16 vCPUs (AMD EPYC), summing to 3.4 min.", "r²SCAN relaxation in a fixed cell, 6 runs (cell with vacuum): from 14 s (15 atoms, 81 k-points, 4 steps) to 3.4 min (40 atoms, 35 k-points, 7 steps) on 16 vCPUs (AMD EPYC), summing to 7.6 min.", "r²SCAN single point, 8 runs: from 28 s (10 atoms, 1,053 k-points) to 2.5 min (40 atoms, 70 k-points, cell with vacuum) on 16 vCPUs (AMD EPYC), summing to 9.3 min.", "r²SCAN single point, 3 runs: from 29 s (5 atoms, 13×13×13 k-mesh) to 88 s (5 atoms, 2,704 k-points) on 4 vCPUs (AMD EPYC), summing to 2.9 min.", "Together these used 5.6 vCPU-hours.", "These runs were for 6 cuts of its faces together."]}}